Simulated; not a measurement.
{"formula": "AgCuRuF6", "space_group": "P4_2nm", "property": "effective masses", "method": {"name": "r²SCAN without spin–orbit coupling or phonons, as the bare bands' conductivity masses, averaged over each edge's carriers at 300 K", "program": "The DFT code and BoltzTraP2 26.3.1", "known_error": "Our tests don't cover masses that fail their checks, or that are from a gap under 0.1 eV."}, "notes": ["Carrier masses, by BoltzTraP2 on the DFT code's bands in r²SCAN without spin–orbit coupling, whose gap is 0.06 eV. They are averaged over the carriers in all of a band edge's valleys at 300 K, with one relaxation time. The figures in these notes are only a guide, and aren't given as values.", "Values are capped at 50 mₑ. A heavier mass is only rough, and the interpolation's noise can make it far too light.", "The remaining notes are on the crystal's structure and ground state.", "r²SCAN can choose the wrong magnetic order, or give one to a crystal that really has none."], "caution": "Some of these results are doubtful; see the notes after them.", "structure": {"cell": {"a": 4.929, "c": 10.079}, "sites": [["Ag", "2a", 0, 0, 0], ["Cu", "2a", 0, 0, 0.3296], ["Ru", "2a", 0, 0, 0.6713], ["F", "4c", 0.1754, 0.1754, 0.518], ["F", "4c", 0.2098, 0.2098, 0.8115], ["F", "4c", 0.2239, 0.2239, 0.1788]], "relaxed_in": "r²SCAN", "starting_structure": "a calculated one from the Alexandria database"}, "values": {"electron_mass_mₑ": null, "hole_mass_mₑ": null}, "ground_state": {"method": "r²SCAN", "program": "dft", "energy_above_hull_meV_per_atom": 77, "magnetic_order": "antiferromagnetic", "kind_of_order_is_decided_in_this_method": false}, "notes_on_the_results": {"notes": ["Electrons: 30.8 mₑ in the ab plane and 110 along c, with a harmonic mean of 40.8. Their density-of-states mass, with all bands and valleys, is 26.9 mₑ. Two bands of one spin meet at the edge, to within 5 meV.", "Holes: 11.5 mₑ in the ab plane and 14.4 along c, with a harmonic mean of 12.3. Their density-of-states mass, with all bands and valleys, is 8.92 mₑ. At the edge's own wavevector, the next band of its spin lies 0.05 eV lower. Among the states within 0.1 eV of the edge, that vertical distance falls to zero.", "The magnetic cell is twice as large as the crystal's primitive cell. That folds the bands, so the next band can be the same one, brought from another wavevector.", "With a gap under 0.1 eV the masses are unsure, since a slight error in the levels could close it, or change a light mass greatly.", "The remaining notes are on the crystal's structure and ground state.", "The magnetic order is undecided, since the lowest states are too close to rank with confidence.", "Against the structure on which the magnetic orders were first compared, the lowest one's relaxation shifts atoms by up to 0.06 Å.", "Without a U, the gap in r²SCAN of a compound with moments on an open d shell can be several times too narrow.", "The ground state leaves out spin–orbit coupling, which is strong on Ru, and can change or remove the moments, and with them the order and any gap."]}, "run_times": {"this_property": ["r²SCAN single point with band energies, 6 runs (36 atoms, 200 k-points, spin-polarised): from 50 s (bands at 1 k-point) to 8.0 min (bands at 320 k-points) on 16 vCPUs (AMD EPYC), summing to 21 min.", "BoltzTraP2, band interpolation and Boltzmann transport (36 atoms, 16 bands, 77 irreducible k-points): 7 s on 4 vCPUs (AMD EPYC).", "Together these used 5.6 vCPU-hours."]}}